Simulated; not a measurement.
{"formula": "Ag3NSeO3", "space_group": "R3c", "property": "point defect", "of": {"defect": "interstitial O"}, "method": {"name": "r²SCAN supercell at one k-point, searched from several starting structures in PBEsol, corrected for its size, and set against HSE06's band edges", "program": "VASP 6.6.1, with our DFT code for the band edges and the permittivity, and pydefect 0.10.1 for the correction", "known_error": "This sort of defect wasn't checked systematically, but donors' levels deeper than 0.1 eV were 0.4 eV from measured ones on average, and anion vacancies' 0.6 eV; formation energies were 0.5 eV off for Schottky and Frenkel pairs, nearly all in halides, and a like calculation of neutral oxygen vacancies was 0.8 eV off."}, "notes": ["Charges from 0 to −2 were calculated, in a supercell of 64 atoms whose images lie 10.5 Å apart. There, at one mean-value k-point, away from Γ, VASP relaxed ten defect structures with PBEsol, and then, with r²SCAN, the best at each charge that the defect held. A relaxation stops, often at its first step in the second functional, once it is predicted to gain under 4 meV more in the first or 8 meV in the second, and that gain is counted. One that runs out of steps may have up to 50 meV left. The size correction (after Kumagai and Oba) uses a static permittivity of 8.1 to 10.6 by axis.", "Each charge's spin was chosen at a k-point that splits degenerate levels, and in PBEsol unless another came close there, so a higher one may be the true one. Only its likeliest places were calculated, so a lower one may have been missed. Only the nearest neighbours are listed, so longer bonds may be left out.", "The remaining notes are on the crystal's structure and ground state.", "r²SCAN puts Cu's and Ag's filled d levels too high, so such a compound's gap is typically 0.8 to 1.5 eV too narrow, and can close."], "caution": "Some of these results are doubtful; see the notes after them.", "structure": {"cell": {"a": 8.462, "c": 11.555}, "sites": [["Ag", "18b", 0.0609, 0.2614, 0], ["N", "6a", 0, 0, 0.068], ["Se", "6a", 0, 0, 0.2174], ["O", "18b", 0.0733, 0.2086, 0.2726]], "relaxed_in": "r²SCAN", "starting_structure": "a measured one from the Crystallography Open Database"}, "values": {"host_band_gap_eV": 1.85, "stable_charges": [0, -1], "further_charges_may_be_stable": true, "transition_levels": [{"charges": "0/-1", "above_valence_band_eV": 1.39, "below_conduction_band_eV": 0.47}], "formation_energy_with_fermi_level_at_valence_band_top_eV": {"0": 2.2, "-1": 3.59}, "formation_energy_with_fermi_level_in_mid_gap_eV": 2.2, "growth_for_these_energies": {"chemical_potentials_from_elements_at_0_K_eV": {"O": -0.99}, "in_equilibrium_with": ["the phases into which the crystal would decompose, in its place", "solid Ag₂SeO₃ from the Materials Project", "solid Ag₂Se from the Materials Project"]}, "unpaired_electrons": {"0": 0, "-1": 1}, "capture_of_a_carrier": {"charge_before": -1, "captures": "hole", "zero_phonon_line_eV": 1.39, "relaxation_energy_eV": 0.29, "mean_phonon_energy_meV": 39, "huang_rhys_factor": 7.6, "classical_barrier_to_nonradiative_capture_eV": 1.01, "emission_peak_if_radiative_eV": 1.09, "emission_width_at_300_K_eV": 0.32}}, "ground_state": {"method": "r²SCAN", "program": "our DFT code", "energy_above_hull_meV_per_atom": 327, "magnetic_order": "none"}, "notes_on_the_results": {"notes": ["Aligned by the mean electrostatic potential, HSE06's valence-band top lies 0.63 eV below r²SCAN's, and its conduction-band bottom 0.30 eV above r²SCAN's, whose gap is 0.93 eV with the supercell's settings. Unless it is said below, a deep level stays put while those edges move, so its depth changes by that edge's shift.", "At a charge of −1, with one unpaired electron and 71% of the atoms' spin on one N, one Ag and one O, it has 1 Se at 1.76 Å and 2 Ag at 2.31 to 2.34 Å, and one O atom has moved 1.0 Å away from it. At a charge of 0, it has 1 Se at 1.75 Å and 2 Ag at 2.28 to 2.38 Å, and one O atom has moved 1.1 Å away from it.", "At a charge of −2 it or the atoms near it can rearrange, but the best such structure that was found misses being stable by 0.32 eV where it comes nearest: it has 1 Se at 1.78 Å and 2 Ag at 2.09 to 2.31 Å, and 2 O atoms have moved 0.9 Å away from it.", "By these energies the crystal can't form from N₂ and O₂ at 1000 K and 1 bar (−1.03 eV for N and −1.10 eV for O), so, of the growths that its competing phases allow, the one that needs the least of those gases is taken, whether or not it is the best. These energies put the crystal 325 meV per atom above its competing phases of other formulas, so it is taken as level with them, which narrows the chemical potentials' range or fixes them. From its element at 0 K, whatever else that would form, it costs 0.99 eV less.", "At a charge of −1 the defect can capture a hole from the valence-band top, which frees 1.39 eV. The atoms then move, by 3.6 amu^½ Å in mass-weighted distance, and give 0.29 eV to phonons, so the emission peaks at 1.09 eV. Of that relaxation, 0.14 eV is the correction for the cell's size, mostly for the ions' polarisation beyond it. The motion and its forces are only those within the cell. By the forces that set off that motion, the phonons' mean energy is 39 meV, and so the Huang–Rhys factor is 7.6. That makes the band 0.25 eV wide at half its height in the cold, and 0.32 eV at 300 K. The two states' parabolas cross 1.0 eV up, which is the classical barrier to capture without light. Any error in HSE06's gap passes into these energies. Stiff modes rule the phonons' mean energy, so the Huang–Rhys factor is a lower bound. In our tests in GaN, this method's emission peaks were 0.15 to 0.9 eV too low.", "No run was made at a positive charge, since the search stops where PBEsol shows no level of the defect's own for more holes, so such a state isn't ruled out.", "These numbers aren't settled, and are only for information. With the Fermi level at the valence-band top, the formation energy came out at 5.76 eV at a charge of −2.", "No growth is in equilibrium with so unstable a crystal. Its own atoms' chemical potentials are on average 0.33 eV higher than those that are used, and one element's may be many times that, which would shift the formation energies, but not the levels."]}, "run_times": {"this_property": ["Our DFT code, r²SCAN single point (16 atoms, 50 k-points): 12 s on 4 vCPUs (AMD EPYC).", "Our DFT code, HSE06 single point (16 atoms, 80 k-points): 56 s on 16 vCPUs (AMD EPYC).", "Our DFT code, r²SCAN single point with band energies (16 atoms, 108 k-points, bands at 4 k-points): 10 s on 4 vCPUs (AMD EPYC).", "Our DFT code, r²SCAN DFPT Γ-point phonons, permittivity and Born charges with their ground state (16 atoms, 108 k-points, further k-points of its own for the field's response): 1.9 min on 16 vCPUs (AMD EPYC).", "pydefect, finite-size charge corrections, 7 runs: 2 to 3 s each on 4 vCPUs, summing to 17 s.", "Its runs, timed or not, include those on the perfect crystal, and any on an element, but not those behind its hull of competing phases."]}}